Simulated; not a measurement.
{"formula": "Mg8Pt2Ge", "space_group": "C2/m", "property": "optical response and colour of a metal", "method": {"name": "r²SCAN", "program": "dft", "known_error": "In our tests on 21 metals, its reflectance near 633 nm missed the measured one by 4 percentage points in the median, but by 19 to 28 in copper, TiN and AuAl₂, and in an earlier test by 38 in VN."}, "notes": ["The spectrum is that of independent particles, without local fields or spin–orbit coupling. The free electrons' damping isn't calculated, but taken as 0.1 eV. The transitions between bands are smeared by 0.1 eV, and their lifetimes, which would smooth peaks and dips, are left out.", "A reflectance is a flat surface's at normal incidence, and the colour is that of its mirror reflection in daylight. They and ε are means over polarisations. The film is free-standing and has that mean ε, and the sunlight is AM1.5G. The sphere is far smaller than the wavelength, and a value for a range is a mean over photon energy.", "The lowest plasmon is taken as the first energy at which ε₁ rises through zero with an ε₂ under 2, or under 5 if that zero is sharp. The strongest peak of energy loss can lie far higher. Over 8 eV ε₁ often grazes zero, so the plasmon can be many eV wide, and another zero could have counted. Its energy hasn't been tested against measurement."], "structure": {"cell": {"a": 15.86, "b": 4.429, "c": 6.488, "beta": 112.28}, "sites": [["Mg", "4i", 0.1039, 0, 0.449], ["Mg", "4i", 0.1723, 0, 0.9455], ["Mg", "4i", 0.2977, 0, 0.7025], ["Mg", "4i", 0.4753, 0, 0.2365], ["Pt", "4i", 0.3241, 0, 0.3209], ["Ge", "2a", 0, 0, 0]], "relaxed_in": "r²SCAN", "starting_structure": "a calculated one from the Alexandria database"}, "values": {"unscreened_plasma_energy_of_free_electrons_eV": 4.82, "least_unscreened_plasma_energy_over_polarisations_eV": 4.33, "polarisation_of_plasmon_and_onset": "in the direction in which the crystal conducts best", "lowest_plasmon_eV": 12.94, "interband_onset_eV": null, "reflectance_percent": {"450 nm": 63, "550 nm": 63, "633 nm": 64, "650 nm": 64}, "permittivity_at_633_nm": {"ε1": -9.3, "ε2": 21}, "interband_ε2": {"0.5 eV": 67, "0.75 eV": 49, "1 eV": 44, "1.25 eV": 33, "1.5 eV": 25, "2 eV": 20, "3 eV": 10, "5 eV": 4.2}, "plasmonic_quality_−ε1/ε2_at_633_nm": 0.44, "colour_CIELAB": {"L*": 84, "a*": 0, "b*": 0, "C*": 0}, "sunlight_absorbed_by_an_opaque_piece_percent": 33, "daylight_through_a_10_nm_film_percent": 22, "width_of_hyperbolic_range_eV": 0.0, "absorption_of_a_small_sphere_in_water_um2_per_um3": {"400 to 700 nm": 16, "700 to 1350 nm": 4.5}, "mean_interband_ε2_from_800_to_2500_nm": 42}, "ground_state": {"method": "r²SCAN", "program": "dft", "energy_above_hull_meV_per_atom": 53, "magnetic_order": "none"}, "notes_on_the_results": {"notes": ["The free electrons' plasma energy is 4.82 eV (5.5 along b, 4.6 at 49° from c and 4.3 at 27° from a). The plasmon is given for light polarised in the direction in which the crystal conducts best. With the transitions between bands, the lowest plasmon lies at 12.94 eV, where that polarisation's ε₁ rises through zero and ε₂, with the free electrons' part, is 0.68.", "For light polarised in the direction in which the crystal conducts best, the ε₂ of the transitions between bands is already over 1 at 0.3 eV, the lowest energy that is looked at, so no onset is given. A clear window, in which it stays under 1 just above the plasmon, is looked for only where the plasmon lies under 5 eV.", "At 633 nm, depending on the polarisation, the reflectance runs from 60 to 67%, a contrast of 7 points.", "The absorption of a small sphere of it in water has no strong, clear peak between 0.5 and 5 eV, but rises to 126 μm² per μm³ by 5 eV. The sphere's plasmon needs ε₁ near −3.5 and a small ε₂."]}, "run_times": {"this_property": ["r²SCAN single point with independent-particle optics (11 atoms, 320 k-points, 80-point k-mesh for the optics, 139 bands, k·p interpolation between the k-points): 38 s on 16 vCPUs (AMD EPYC)."]}}